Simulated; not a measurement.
{"formula": "SbP3O9", "space_group": "Cc", "property": "Pockels effect", "method": {"name": "r²SCAN perturbation theory for χ⁽²⁾, the Raman tensors, the Born charges and the vibrations at Γ, in a clamped cell at 0 K and at low optical frequency", "program": "The DFT code, with our own scripts for combining those by Veithen, Gonze and Ghosez's formula", "known_error": "In our tests on ten bulk crystals with gaps over 1.5 eV in r²SCAN, a main entry was typically 16% from the measured one and 0.6 to 1.3 times it, but three or four times off against films of AlN and GaN, and other entries were rougher."}, "notes": ["r is in Voigt's notation, with x along a, y along b and z normal to both. Symmetry gives the entries that aren't listed, and all change sign in the inverted crystal.", "Each largest value is over all polarisations of the light and directions of the field. The field's sense, which isn't given, is the one that makes r positive, and its parts' signs follow that.", "A field E changes the refractive index n by −n³rE/2.", "The electrons' and the ions' parts are given for the six largest entries only.", "The values leave out spin–orbit coupling.", "The remaining notes are on the crystal's structure and ground state.", "The gap in r²SCAN is typically 20 to 30% too narrow, by our tests."], "caution": "The crystal's structure or ground state is in some doubt; see the notes after the results.", "values": {"largest_r_pm_per_V": 6.23, "largest_n3r_pm_per_V": 28.1, "largest_n3r_over_the_permittivity_along_the_field_pm_per_V": 2.87, "of_the_largest_r": {"light_polarised": "along c", "field": "at θ = 45° from z and φ = 180° from x", "electrons_part_pm_per_V": 0.69, "ions_part_pm_per_V": 5.53, "clamped_permittivity_along_the_field": 10.0, "vibrations_that_give_most": [{"frequency_cm-1": 157, "part_pm_per_V": 2.58, "kinetic_energy": "49% on O, 38% on Sb and 13% on P"}, {"frequency_cm-1": 50, "part_pm_per_V": 0.81, "kinetic_energy": "73% on O and 22% on Sb"}]}, "of_the_largest_n3r_over_the_permittivity": {"light_polarised": "at θ = 30° from z and φ = 180° from x", "field": "at θ = 31° from z and φ = 180° from x", "refractive_index": 1.65, "r_pm_per_V": 6.09, "electrons_part_pm_per_V": 0.88, "ions_part_pm_per_V": 5.21, "clamped_permittivity_along_the_field": 9.52, "vibrations_that_give_most": [{"frequency_cm-1": 157, "part_pm_per_V": 2.76, "kinetic_energy": "49% on O, 38% on Sb and 13% on P"}, {"frequency_cm-1": 50, "part_pm_per_V": 0.81, "kinetic_energy": "73% on O and 22% on Sb"}]}, "r_pm_per_V": {"r33": -4.27, "r11": 4.02, "r31": 2.89, "r21": 2.6, "r53": 1.39, "r62": 1.27, "r51": -1.22, "r13": -0.63, "r42": -0.57, "r23": 0.14}, "electrons_parts_pm_per_V": {"r33": -1.0, "r11": 0.1, "r31": 0.27, "r21": 0.09, "r53": 0.25, "r62": 0.08}, "ions_parts_pm_per_V": {"r33": -3.27, "r11": 3.92, "r31": 2.62, "r21": 2.51, "r53": 1.14, "r62": 1.19}, "refractive_indices_for_light_polarised": {"along b": 1.619, "at θ = 1° from z and φ = 0° from x": 1.639, "along a": 1.681}}, "structure": {"cell": {"a": 13.938, "b": 6.595, "c": 10.267, "beta": 124.76}, "sites": [["Sb", "4a", 0, 0.2667, 0], ["P", "4a", 0.17, 0.1424, 0.8796], ["P", "4a", 0.2449, 0.4263, 0.736], ["P", "4a", 0.3437, 0.0611, 0.6758], ["O", "4a", 0.0614, 0.2432, 0.8481], ["O", "4a", 0.1601, 0.0357, 0.2872], ["O", "4a", 0.1215, 0.5066, 0.1158], ["O", "4a", 0.2504, 0.3171, 0.8776], ["O", "4a", 0.2647, 0.2514, 0.6465], ["O", "4a", 0.248, 0.1035, 0.0682], ["O", "4a", 0.3408, 0.5755, 0.8029], ["O", "4a", 0.402, 0.0038, 0.3461], ["O", "4a", 0.42, 0.1045, 0.6219]], "relaxed_in": "r²SCAN", "starting_structure": "a calculated one from the Alexandria database"}, "ground_state": {"method": "r²SCAN", "program": "dft", "energy_above_hull_meV_per_atom": 0, "magnetic_order": "none"}, "notes_on_the_results": {"notes": ["The electrons' response keeps r²SCAN's own gap, which is about 5.2 eV on its k-mesh, though a mesh can miss the band edges. The cell is clamped, as above its acoustic resonances, so the part that a piezoelectric strain adds is left out.", "The product n³r is largest for about the same light and field as r.", "The remaining notes are on the crystal's structure and ground state.", "The crystal's relaxation moved far from the starting structure."]}, "run_times": {"this_property": ["r²SCAN DFPT Raman tensors and χ⁽²⁾ with their ground state (26 atoms, 18 k-points, further k-points of its own for the field's response): 3.1 min on 16 vCPUs (Intel Xeon).", "r²SCAN DFPT Γ-point phonons, permittivity and Born charges with their ground state (26 atoms, 30 k-points, further k-points of its own for the field's response): 76 s on 16 vCPUs (AMD EPYC).", "Together these used 70 vCPU-minutes."]}}